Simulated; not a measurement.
{"formula": "Y3Ag2Ga9", "space_group": "Immm", "property": "electric field gradients and quadrupole couplings", "method": {"name": "r²SCAN", "program": "dft", "known_error": "In our tests on 74 crystals, 83 quadrupole couplings of various elements lay typically 10% from the measured ones, and within 25% four times in five, though small ones can be far off."}, "notes": ["The gradients are for atoms at rest. Vzz is the tensor's principal value of largest size. A coupling is the size of eQVzz/h, for the isotope's tabulated quadrupole moment Q (Stone, IAEA, INDC(NDS)-0833, 2021). A site's number counts its element's sites in the structure's order."], "caution": "Some of these results are doubtful; see the notes after them.", "structure": {"cell": {"a": 4.206, "b": 9.999, "c": 12.57}, "sites": [["Y", "2a", 0, 0, 0], ["Y", "4i", 0, 0, 0.3188], ["Ag", "4h", 0, 0.221, 0.5], ["Ga", "2d", 0.5, 0, 0.5], ["Ga", "8l", 0, 0.275, 0.14], ["Ga", "8l", 0, 0.3752, 0.3341]], "relaxed_in": "r²SCAN", "starting_structure": "a calculated one from the Alexandria database"}, "values": {"sites": {"Y1": {"Vzz_1e21_V_per_m2": 1.62, "asymmetry": 0.3}, "Y2": {"Vzz_1e21_V_per_m2": 2.69, "asymmetry": 0.79}, "Ag": {"Vzz_1e21_V_per_m2": -1.13, "asymmetry": 0.69}, "Ga1": {"Vzz_1e21_V_per_m2": 6.48, "asymmetry": 0.2, "Vzz_axis": "along b", "isotope": "69Ga", "quadrupole_coupling_size_MHz": 26.8, "highest_NQR_line_MHz": 13.5}, "Ga2": {"Vzz_1e21_V_per_m2": 4.77, "asymmetry": 0.42, "Vzz_axis": "at 72° to its shortest bond (to Ga)", "isotope": "69Ga", "quadrupole_coupling_size_MHz": 19.7, "highest_NQR_line_MHz": 10.2}, "Ga3": {"Vzz_1e21_V_per_m2": 2.15, "asymmetry": 0.01, "Vzz_axis": "towards a neighbouring Ga", "isotope": "69Ga", "quadrupole_coupling_size_MHz": 8.89, "highest_NQR_line_MHz": 4.44}}}, "ground_state": {"method": "r²SCAN", "program": "dft", "energy_above_hull_meV_per_atom": 16, "magnetic_order": "none"}, "notes_on_the_results": {"notes": ["By Löwdin's projections, Ga1's p orbital along the axis of Vzz holds 0.63 electrons, and the two across it 0.81 each on average; Ga2's p orbital along the axis of Vzz holds 0.68 electrons, and the two across it 0.79 each on average; Ga3's p orbital along the axis of Vzz holds 0.74 electrons, and the two across it 0.81 each on average. These counts move charge from anions to cations, so they compare only between sites with like neighbours, and to about 0.03 electron. In our tests an imbalance of under 0.2 electron followed the gradient poorly.", "At Y1, Y2 and Ag, a coarser mesh of k-points may change the gradient by up to a quarter, or by 0.04 × 10²¹ V/m² where it is small."]}, "run_times": {"this_property": ["r²SCAN single point with electric field gradients, 2 runs (14 atoms): 12 s (324 k-points) and 20 s (675 k-points) on 16 vCPUs (AMD EPYC).", "r²SCAN single point (14 atoms, 324 k-points): 23 s on 16 vCPUs (AMD EPYC).", "Together these used 15 vCPU-minutes."]}}